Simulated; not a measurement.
{"formula": "Yb5Re2O12", "space_group": "C2/m", "property": "electric field gradients and quadrupole couplings", "method": {"name": "r²SCAN", "program": "dft", "known_error": "In our tests on 74 crystals, none a known magnet or with a U, 83 quadrupole couplings lay typically 10% from the measured ones, but small ones can be far off, and in four salts with nearly degenerate d orbitals Fe's Mössbauer splittings were mostly 1.6 to 3 times too large."}, "notes": ["The gradients are for atoms at rest. Vzz is the tensor's principal value of largest size. A coupling is the size of eQVzz/h, for the isotope's tabulated quadrupole moment Q (Stone, IAEA, INDC(NDS)-0833, 2021). A site's number counts its element's sites in the structure's order. The gradients are calculated with harder PAW data than usual, which can change the gradients at elements other than Re by about a tenth.", "Spin–orbit coupling is left out, which can move the gradients at and beside Yb and Re. In our tests it moved some heavy elements' by next to nothing, and Bi's in Bi₂Se₃ by over half.", "The gradients are those of the magnetic state, whose order, uneven filling of the orbitals or slight distortion can give a site a gradient or an asymmetry that the structure's symmetry forbids. Where it makes a site's atoms differ, the largest is given. An NQR line leaves out the hyperfine field of that order, which would split it.", "The remaining notes are on the crystal's structure and ground state.", "r²SCAN binds trivalent Yb too weakly, by about 0.6 eV for each Yb atom beyond its usual error, and divalent YbCl₂ by 0.4, in our tests against measurement. It also puts Yb's filled 4f levels too high, which narrows the gap of a compound of divalent Yb or closes it.", "r²SCAN can give a metal moments that are too large, or that the real one lacks, and can choose the wrong order."], "caution": "Some of these results are doubtful; see the notes after them.", "structure": {"cell": {"a": 12.239, "b": 5.577, "c": 7.462, "beta": 108.13}, "sites": [["Yb", "2a", 0, 0, 0], ["Yb", "4i", 0.3034, 0, 0.1381], ["Yb", "4i", 0.3164, 0, 0.6816], ["Re", "4h", 0, 0.2151, 0.5], ["O", "4i", -0.0001, 0, 0.7065], ["O", "4i", 0.4981, 0, 0.3224], ["O", "8j", 0.1539, 0.2519, 0.0736], ["O", "8j", 0.1626, 0.2501, 0.5816]], "relaxed_in": "r²SCAN", "starting_structure": "a calculated one from the Alexandria database"}, "values": {"sites": {"Yb1": {"Vzz_1e21_V_per_m2": null}, "Yb2": {"Vzz_1e21_V_per_m2": null}, "Yb3": {"Vzz_1e21_V_per_m2": null}, "Re": {"Vzz_1e21_V_per_m2": 31.5, "asymmetry": 0.53, "Vzz_axis": "along c", "isotope": "187Re", "quadrupole_coupling_size_MHz": 1475, "highest_NQR_line_MHz": 422}, "O1": {"Vzz_1e21_V_per_m2": -6.91, "asymmetry": 0.38, "isotope": "17O", "quadrupole_coupling_size_MHz": 4.28, "highest_NQR_line_MHz": 1.25}, "O2": {"Vzz_1e21_V_per_m2": 5.46, "asymmetry": 0.7, "isotope": "17O", "quadrupole_coupling_size_MHz": 3.38, "highest_NQR_line_MHz": 0.938}, "O3": {"Vzz_1e21_V_per_m2": null}, "O4": {"Vzz_1e21_V_per_m2": -4.24, "asymmetry": 0.34, "isotope": "17O", "quadrupole_coupling_size_MHz": 2.63, "highest_NQR_line_MHz": 0.771}}}, "ground_state": {"method": "r²SCAN", "program": "dft", "energy_above_hull_meV_per_atom": 0, "magnetic_order": "ferromagnetic", "kind_of_order_is_decided_in_this_method": false}, "notes_on_the_results": {"notes": ["In 10²¹ V/m², Vzz comes out as −17.4 (asymmetry 0.91) at Yb1, −10.5 (asymmetry 0.70) at Yb2 and −12.7 (asymmetry 0.17) at Yb3. That isn't given as a value, since the f shell may be partly filled, and this calculation can't be relied on for which of its orbitals are filled.", "In 10²¹ V/m², Vzz comes out as −1.64 (asymmetry 0.43) at O3. That isn't given as a value, since it changes much with the k-points.", "At Re, a coarser mesh of k-points changes the gradient by 5%.", "By Löwdin's projections, Re's d orbitals hold 4.90 electrons, and dxy + dx²−y² − (dxz + dyz)/2 − dz² is +0.24, with z along the axis of Vzz. These counts move charge from anions to cations, so they compare only between sites with like neighbours, and to about 0.03 electron. A positive imbalance makes Vzz more positive, but uneven p orbitals, which aren't counted, often outweigh it.", "At O1, O2 and O4, a coarser mesh of k-points may change the gradient by up to a quarter, or by 0.04 × 10²¹ V/m² where it is small.", "Where the asymmetry is near 1, Vzz's sign and axis say little.", "The remaining notes are on the crystal's structure and ground state.", "The magnetic order is undecided, since the lowest states are too close to rank with confidence.", "With an open 4f shell on Yb, the crystal may really have a gap: in our tests r²SCAN left none in NaYbS₂, to which HSE06 gave 2.2 eV."]}, "run_times": {"this_property": ["r²SCAN single point with electric field gradients, with its SCF unconverged, 2 runs (19 atoms, spin-polarised, 800 eV cutoff): 32 min (405 k-points) and 1.7 h (972 k-points) on 16 vCPUs (Intel Xeon).", "r²SCAN single point with electric field gradients (19 atoms, 972 k-points, spin-polarised, 800 eV cutoff): 65 min on 16 vCPUs (Intel Xeon).", "r²SCAN single point with electric field gradients (19 atoms, 405 k-points, spin-polarised, 800 eV cutoff): 22 min on 32 vCPUs (Intel Xeon).", "r²SCAN single point (19 atoms, 400 k-points, spin-polarised): 7.1 min on 16 vCPUs (Intel Xeon).", "Together these used 67 vCPU-hours."]}}